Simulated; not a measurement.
{"formula": "Ta6NbFe5", "space_group": "Immm", "property": "magnetic ground state among collinear orders", "method": {"name": "r²SCAN", "program": "dft", "known_error": "On metals of V to Ni other than oxides and halides in our tests, it told rightly whether a magnet has a net moment or is an antiferromagnet in 82 of 96, made strong magnets' net moments 14% too large on average, and gave moments to 13 of 22 that have no magnetic order. Its competing phases and elements may have used any of our builds. Put on one zero, their energies agreed within 0.13 meV per atom in nine of ten, but about one magnetic run in fifty ended in another state."}, "notes": ["The moments are spins alone, and a site's is that within a sphere whose radius is about 0.4 of its atom's shortest bond.", "A label such as Ta1 counts that element's sites, in the structure's order.", "The values with spin–orbit coupling rest on a further run, with no atom moved and the spins started along c. All the others leave it out.", "The polarisation is averaged over about 0.1 eV.", "Moments that are too large can reverse the polarisation's sign, as they do in iron.", "r²SCAN puts the magnetic metals Cr, Fe and Co too low in energy beside many of their compounds, so one that has been made can seem unstable, most of all where that element is among its competing phases.", "In our tests r²SCAN made most magnetic metals' net moments too large, a few by over half. A weak moment can be several times too large, and even a large one may not be real."], "caution": "Some of these results are doubtful; see the notes after them.", "values": {"magnetic_order": "ferromagnetic", "kind_of_order_is_decided_in_this_method": false, "net_moment_μB_per_formula_unit": 4.41, "magnetisation_T": 0.29, "site_moments_μB": {"Ta1": -0.27, "Ta2": -0.32, "Fe1": 1.63, "Fe2": 1.64, "Fe3": 1.59}, "spin_polarisation_at_fermi_level_percent": 28, "with_spin_orbit": {"sizes_of_spin_moments_μB": {"Ta": 0.3, "Fe": 1.64}, "net_spin_moment_μB_per_formula_unit": 4.56}, "without_it_on_the_same_k_points": {"sizes_of_spin_moments_μB": {"Ta": 0.31, "Fe": 1.63}, "net_spin_moment_μB_per_formula_unit": 4.49}, "list_of_orders": [{"order": "parallel spins", "energy_meV_per_magnetic_atom": 0}, {"order": "spins opposed in none of the Fe2–Fe3 pairs at 3.07 Å, all at 3.10 Å and none of the Fe2–Fe2 pairs at 4.44 Å", "energy_meV_per_magnetic_atom": 3.9}, {"order": "spins opposed in half of the Fe2–Fe3 pairs at 3.07 Å, none at 3.10 Å and all of the Fe2–Fe2 pairs at 4.44 Å", "energy_meV_per_magnetic_atom": 8.1}, {"order": "spins opposed in all of the Fe2–Fe3 pairs at 3.07 Å, none at 3.10 Å and none of the Fe2–Fe2 pairs at 4.44 Å", "energy_meV_per_magnetic_atom": 26}]}, "structure": {"cell": {"a": 4.388, "b": 6.207, "c": 13.167}, "sites": [["Ta", "4g", 0, 0.2585, 0], ["Ta", "8l", 0, 0.2458, 0.3301], ["Nb", "2b", 0, 0.5, 0.5], ["Fe", "2c", 0.5, 0.5, 0], ["Fe", "4i", 0, 0, 0.1687], ["Fe", "4j", 0.5, 0, 0.3313]], "relaxed_in": "r²SCAN", "starting_structure": "a calculated one from the Alexandria database"}, "ground_state": {"method": "r²SCAN", "program": "dft", "energy_above_hull_meV_per_atom": 91}, "notes_on_the_results": {"notes": ["By their coarse meshes of k-points, the list's energies can be several meV off.", "The magnetic order is undecided, since the lowest states are too close to rank with confidence. One of them has opposed spins and no net moment, and the values are for another. The opposed moments on Ta are too small to count in the order's name, and over 0.5 μB they would make it ferrimagnetic.", "This is the lowest state found from 34 collinear starts. The list's distances and energies, per Fe, are from rougher runs with fewer k-points, on the structure relaxed from parallel spins. With the two compared states relaxed and with the full k-points, the best other state lies within 0.1 meV per Fe of it. The list leaves out further states, from +16.8 up."]}}